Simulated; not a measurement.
{"formula": "C2H2AgN3", "space_group": "P-1", "property": "band gap", "method": {"name": "HSE06, without phonons or spin–orbit coupling, but for the values that name the coupling", "program": "dft", "known_error": "In our tests on crystals other than halides to which it gave 4 to 6 eV, HSE06 missed 14 measured band gaps by 0.4 eV on average, nearly always too narrow, and 28 edges of absorption by as much, either way."}, "notes": ["HSE06's band edges were sought on its k-mesh, at points where the ground state's bands lie at or near their edges, and where its own levels pointed to a narrower gap. So a place that symmetry doesn't fix is usually taken from those bands, and is only rough.", "Coordinates of k are in the reciprocal axes of the conventional cell."], "caution": "The crystal's structure or ground state is in some doubt; see the notes after the results.", "values": {"band_gap_eV": 4.96, "gap_type": "indirect", "valence_top_at": "near k = (0.32, 0.25, −0.09)", "conduction_bottom_at": "Γ", "least_direct_gap_eV": 5.01, "least_direct_gap_at": "Γ", "band_gap_with_spin_orbit_eV": 4.93}, "structure": {"cell": {"a": 7.708, "b": 8.64, "c": 11.425, "alpha": 80, "beta": 78.46, "gamma": 86.79}, "sites": [["Ag", "2i", 0.0853, 0.1594, 0.461], ["Ag", "2i", 0.1913, 0.6112, 0.7522], ["Ag", "2i", 0.3615, 0.925, 0.9597], ["Ag", "2i", 0.407, 0.3163, 0.2646], ["C", "2i", 0.046, 0.1317, 0.0972], ["C", "2i", 0.179, 0.6044, 0.3774], ["C", "2i", 0.1985, 0.011, 0.2189], ["C", "2i", 0.259, 0.1004, 0.7046], ["C", "2i", 0.2643, 0.457, 0.0136], ["C", "2i", 0.3029, 0.4621, 0.5069], ["C", "2i", 0.3466, 0.9319, 0.5922], ["C", "2i", 0.4153, 0.3339, 0.8831], ["N", "2i", 0.0007, 0.1944, 0.1971], ["N", "2i", 0.1003, 0.116, 0.2761], ["N", "2i", 0.1314, 0.665, 0.4783], ["N", "2i", 0.1689, 0.0152, 0.1063], ["N", "2i", 0.2126, 0.5719, 0.5627], ["N", "2i", 0.2473, 0.0644, 0.5965], ["N", "2i", 0.2875, 0.4773, 0.3902], ["N", "2i", 0.2872, 0.446, 0.8952], ["N", "2i", 0.361, 0.999, 0.763], ["N", "2i", 0.3691, 0.359, 0.0713], ["N", "2i", 0.4181, 0.8893, 0.6894], ["N", "2i", 0.4673, 0.2788, 0.9863], ["H", "2i", -0.0098, 0.1698, 0.0171], ["H", "2i", 0.1346, 0.652, 0.2943], ["H", "2i", 0.193, 0.2005, 0.7408], ["H", "2i", 0.1699, 0.5364, 0.0572], ["H", "2i", 0.2932, 0.933, 0.2588], ["H", "2i", 0.3665, 0.8668, 0.5179], ["H", "2i", 0.3813, 0.3709, 0.5504], ["H", "2i", 0.4706, 0.2936, 0.7989]], "relaxed_in": "r²SCAN+rVV10", "starting_structure": "a measured one from the Crystallography Open Database"}, "ground_state": {"method": "r²SCAN+rVV10", "program": "dft", "energy_above_hull_meV_per_atom": 272, "band_gap_eV": 3.67, "magnetic_order": "none"}, "notes_on_the_results": {"notes": ["The gap with spin–orbit coupling is HSE06's, less the 0.03 eV that the coupling takes from the gap in r²SCAN on this structure.", "The remaining notes are on the crystal's structure and ground state.", "Its volume ends 6% smaller than in the measured structure from which it began.", "The crystal's strongest bonds, judged by their lengths, formed layers before its relaxation, and now form a three-dimensional network."]}, "run_times": {"this_property": ["HSE06 single point with band energies (64 atoms, 12 k-points, bands at 8 k-points): 48 s on 32 vCPUs (AMD EPYC).", "r²SCAN single point, 2 runs (64 atoms): 11 s (18 k-points) and 30 s (60 k-points) on 16 vCPUs (AMD EPYC).", "r²SCAN single point with band energies, 2 runs (64 atoms, 18 k-points): 18 s (bands at 22 k-points) and 41 s (bands at 86 k-points) on 16 vCPUs (AMD EPYC).", "r²SCAN+SOC single point with band energies (64 atoms, 18 k-points, with a search for the band edges over many further k-points): 87 s on 16 vCPUs (AMD EPYC).", "Together these used 75 vCPU-minutes.", "Of these, the runs added for a study of the band edges with spin–orbit coupling (methods run: r²SCAN, r²SCAN+SOC) used 50 vCPU-minutes.", "A calculation may also rest on runs that weren't added for it."]}}